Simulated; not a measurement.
{"formula": "C3H3AgN2", "space_group": "Pbca", "property": "electric field gradients and quadrupole couplings", "method": {"name": "r²SCAN+rVV10", "program": "dft", "known_error": "In our tests on 74 crystals, 83 quadrupole couplings of various elements lay typically 10% from the measured ones, and within 25% four times in five, though small ones can be far off."}, "notes": ["The gradients are for atoms at rest. Vzz is the tensor's principal value of largest size. A coupling is the size of eQVzz/h, for the isotope's tabulated quadrupole moment Q (Stone, IAEA, INDC(NDS)-0833, 2021). A site's number counts its element's sites in the structure's order.", "Our tests had no ²H, and no ¹⁴N in a molecule. Where water or a CH₃, NH₃ or NH₄ group turns, a measured coupling is an average, and can be far smaller.", "The remaining notes are on the crystal's structure and ground state.", "The gap in r²SCAN+rVV10 is typically 20 to 30% too narrow, by our tests."], "caution": "The crystal's structure or ground state is in some doubt; see the notes after the results.", "values": {"sites": {"Ag": {"Vzz_1e21_V_per_m2": -25.5, "asymmetry": 0.2}, "C1": {"Vzz_1e21_V_per_m2": 1.22, "asymmetry": 0.09}, "C2": {"Vzz_1e21_V_per_m2": -2.1, "asymmetry": 0.54}, "C3": {"Vzz_1e21_V_per_m2": -2.13, "asymmetry": 0.63}, "N1": {"Vzz_1e21_V_per_m2": 6.29, "asymmetry": 0.32, "Vzz_axis": "at 55° to its shortest bond (to C)", "isotope": "14N", "quadrupole_coupling_size_MHz": 3.11, "highest_NQR_line_MHz": 2.58}, "N2": {"Vzz_1e21_V_per_m2": 6.38, "asymmetry": 0.32, "Vzz_axis": "at 55° to its shortest bond (to C)", "isotope": "14N", "quadrupole_coupling_size_MHz": 3.15, "highest_NQR_line_MHz": 2.61}, "H1": {"Vzz_1e21_V_per_m2": 3.05, "asymmetry": 0.06, "isotope": "2H", "quadrupole_coupling_size_MHz": 0.211, "highest_NQR_line_MHz": 0.161}, "H2": {"Vzz_1e21_V_per_m2": 2.93, "asymmetry": 0.07, "isotope": "2H", "quadrupole_coupling_size_MHz": 0.202, "highest_NQR_line_MHz": 0.155}, "H3": {"Vzz_1e21_V_per_m2": 2.91, "asymmetry": 0.08, "isotope": "2H", "quadrupole_coupling_size_MHz": 0.201, "highest_NQR_line_MHz": 0.155}}}, "structure": {"cell": {"a": 5.991, "b": 6.376, "c": 20.311}, "sites": [["Ag", "8c", 0.2185, 0.1746, 0.0036], ["C", "8c", 0.0218, 0.6239, 0.8076], ["C", "8c", 0.1435, 0.2213, 0.6551], ["C", "8c", 0.1894, 0.5762, 0.8527], ["N", "8c", 0.0771, 0.232, 0.5921], ["N", "8c", 0.1281, 0.6404, 0.9127], ["H", "8c", 0.0191, 0.5896, 0.7557], ["H", "8c", 0.1515, 0.0006, 0.8455], ["H", "8c", 0.1967, 0.7153, 0.1694]], "relaxed_in": "r²SCAN+rVV10", "starting_structure": "a measured one from the Crystallography Open Database"}, "ground_state": {"method": "r²SCAN+rVV10", "program": "dft", "energy_above_hull_meV_per_atom": 303, "magnetic_order": "none"}, "notes_on_the_results": {"notes": ["By Löwdin's projections, N1's p orbital along the axis of Vzz holds 1.04 electrons, and the two across it 1.42 each on average; N2's p orbital along the axis of Vzz holds 1.04 electrons, and the two across it 1.42 each on average. These counts move charge from anions to cations, so they compare only between sites with like neighbours, and to about 0.03 electron. In our tests such counts followed large changes of a gradient, but not always those of about 10%.", "The remaining notes are on the crystal's structure and ground state.", "Its volume ends 7% smaller and its cell's a ends 7% shorter than in the measured structure from which it began. The calculation leaves out thermal and zero-point expansion."]}, "run_times": {"this_property": ["r²SCAN+rVV10 single point with electric field gradients (72 atoms, 50 k-points): 28 s on 16 vCPUs (AMD EPYC).", "r²SCAN+rVV10 single point (72 atoms, 50 k-points): 50 s on 16 vCPUs (AMD EPYC).", "Together these used 21 vCPU-minutes."]}}